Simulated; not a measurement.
{"formula": "Li2TaNbSe4", "space_group": "P-6m2", "property": "Bader charges", "method": {"name": "r²SCAN, with Bader's analysis of the density", "program": "our DFT code", "known_error": "In our tests on over 100 crystals, our DFT code's and VASP's mean charges of an element differed by 0.01 e in the median, and by about 0.3 e at most, in perchlorates, where our DFT code's match a calculation with all the electrons."}, "notes": ["A Bader charge is not an oxidation state: in a salt it's usually smaller, and in an alloy it also counts how the atoms share the space.", "Our own script averages the atoms' charges, and gives any maximum of the density on a bond between two like atoms of a non-metal or metalloid to those atoms.", "The values leave out spin–orbit coupling."], "values": {"mean_charges_e": {"Li": 0.89, "Ta": 1.44, "Nb": 1.35, "Se": -1.14}, "mean_basin_volumes_Å3": {"Li": 3.6, "Ta": 15.0, "Nb": 14.8, "Se": 27.0}}, "structure": {"cell": {"a": 3.512, "c": 13.57}, "sites": [["Li", "2g", 0, 0, 0.2497], ["Ta", "1a", 0, 0, 0], ["Nb", "1b", 0, 0, 0.5], ["Se", "2h", "1/3", "2/3", 0.1219], ["Se", "2i", "2/3", "1/3", 0.3775]], "relaxed_in": "r²SCAN", "starting_structure": "a calculated one from the Open Quantum Materials Database"}, "ground_state": {"method": "r²SCAN", "program": "our DFT code", "energy_above_hull_meV_per_atom": 0, "magnetic_order": "none"}, "notes_on_the_results": {"notes": ["The remaining notes are on the crystal's structure and ground state.", "At its size, the gap in r²SCAN is typically 20 to 40% too narrow, by our tests, and can be under half the real one."]}, "run_times": {"this_property": ["Our DFT code, r²SCAN single point with Bader charges (8 atoms, 363 k-points): 25 s on 4 vCPUs (Intel Xeon)."]}}